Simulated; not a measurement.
{"formula": "SmAlGe", "space_group": "I4_1md", "property": "optical response and colour of a metal", "method": {"name": "r²SCAN", "program": "our DFT code", "known_error": "In our tests on 21 metals, its reflectance near 633 nm missed the measured one by 4 percentage points in the median, but by 19 to 28 in copper, TiN and AuAl₂, and in an earlier test by 38 in VN."}, "notes": ["The spectrum is that of independent particles, without local fields or spin–orbit coupling. The free electrons' damping isn't calculated, but taken as 0.1 eV. The transitions between bands are smeared by 0.1 eV, and their lifetimes, which would smooth peaks and dips, are left out.", "A reflectance is a flat surface's at normal incidence, and the colour is that of its mirror reflection in daylight. They and ε are means over polarisations. The film is free-standing and has that mean ε, and the sunlight is AM1.5G. The sphere is far smaller than the wavelength, and a value for a range is a mean over photon energy. The dip is the lowest clear local minimum from 390 to 750 nm, and its place is only rough.", "The 4f electrons of Sm are held in the core, so every transition from or to them is missing.", "The remaining notes are on the crystal's structure and ground state.", "Sm is calculated as trivalent, with its 4f electrons held in the core, so their moment and levels are left out. Its PAW file is pslibrary's, regenerated with an added f projector that was set by agreement with VASP."], "caution": "Some of these results are doubtful; see the notes after them.", "structure": {"cell": {"a": 4.212, "c": 14.609}, "sites": [["Sm", "4a", 0, 0, 0], ["Al", "4a", 0, 0, 0.4158], ["Ge", "4a", 0, 0, 0.5815]], "relaxed_in": "r²SCAN", "starting_structure": "a calculated one from the Materials Project"}, "values": {"unscreened_plasma_energy_of_free_electrons_eV": null, "polarisation_of_plasmon_and_onset": "none, as they are those of the mean ε", "lowest_plasmon_eV": null, "interband_onset_eV": null, "reflectance_percent": {"450 nm": 45, "550 nm": 52, "633 nm": 53, "650 nm": 53}, "permittivity_at_633_nm": {"ε1": 2.0, "ε2": 21}, "dip_in_reflectance": {"wavelength_nm": 410, "reflectance_percent": 41}, "interband_ε2": {"0.5 eV": 60, "0.75 eV": 55, "1 eV": 44, "1.25 eV": 28, "1.5 eV": 25, "2 eV": 21, "3 eV": 13, "5 eV": 11}, "colour_CIELAB": {"L*": 77, "a*": -1, "b*": 7, "C*": 7}, "sunlight_absorbed_by_an_opaque_piece_percent": 45, "daylight_through_a_10_nm_film_percent": 25, "width_of_hyperbolic_range_eV": 0.0, "absorption_of_a_small_sphere_in_water_um2_per_um3": {"400 to 700 nm": 15, "700 to 1350 nm": 4.8}, "mean_interband_ε2_from_800_to_2500_nm": 42}, "ground_state": {"method": "r²SCAN", "program": "our DFT code", "energy_above_hull_meV_per_atom": 0, "magnetic_order_without_4f_moments": "none"}, "notes_on_the_results": {"notes": ["In this method it is a semimetal, whose few free carriers depend on how the Fermi level is smeared. Their plasma energy comes out about 1.3 eV (1.4 across c and 1.0 along c), which is too rough to count as a value, and the plasmon gets none either.", "Up to 8 eV, the mean ε₂ of the transitions between bands has local peaks of 65 at 0.6 eV and 17 at 3.3 eV. It is already over 1 at 0.3 eV, the lowest energy that is looked at, so no onset is given.", "At 633 nm, depending on the polarisation, it reflects 54% across c and 52% along c, a contrast of 2 points.", "Between 0.5 and 5 eV, a small sphere of it in water absorbs with its most prominent peak at 2.88 eV, where its cross-section for each volume is 20 μm² per μm³ and ε is 1.7 + 10i for the polarisation that absorbs most. By 5 eV that cross-section has risen further, to 47. The sphere's plasmon needs ε₁ near −3.5 and a small ε₂.", "From 3.33 eV to 4.01 eV, ε₁ is negative for one polarisation and positive for another, and that is the widest of several such stretches. But to count as hyperbolic it has to be larger in size than ε₂ in both, and no such range is 0.05 eV wide. Within that stretch it comes nearest at 3.64 eV, where ε is 3.0 + 14i across c and −3.3 + 16i along c.", "The remaining notes are on the crystal's structure and ground state.", "Learned potentials relaxed some other structures of this formula and put them higher, and DFT didn't calculate them, so one may still be lower."]}, "run_times": {"this_property": ["Our DFT code, r²SCAN single point with independent-particle optics (6 atoms, 512 k-points, 48 empty bands): 20 min on 4 vCPUs (AMD EPYC)."]}}